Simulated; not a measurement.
{"formula": "NdMg2Ni9", "space_group": "R-3m", "property": "magnetic ground state among collinear orders", "method": {"name": "r²SCAN", "program": "our DFT code", "known_error": "On metals of V to Ni other than oxides and halides in our tests, it told rightly whether a magnet has a net moment or is an antiferromagnet in 82 of 96, made strong magnets' net moments 14% too large on average, and gave moments to 13 of 22 that have no magnetic order. Its competing phases and elements may have used one too. Put on one zero, their energies agreed within 0.13 meV per atom in nine of ten, but about one magnetic run in fifty ended in another state."}, "notes": ["The moments are spins alone, and a site's is that within a sphere whose radius is about 0.4 of its atom's shortest bond.", "A label such as Ni1 counts that element's sites, in the structure's order.", "Moments that are too large can reverse the polarisation's sign, as they do in iron.", "Nd is calculated as trivalent, with its 4f electrons held in the core, so their moment and levels are left out. Its PAW file is pslibrary's, regenerated with an added f projector that was set by agreement with VASP.", "In our tests r²SCAN made most magnetic metals' net moments too large, a few by over half. A weak moment can be several times too large, and even a large one may not be real."], "caution": "Some of these results are doubtful; see the notes after them.", "structure": {"cell": {"a": 4.85, "c": 23.435}, "sites": [["Nd", "3a", 0, 0, 0], ["Mg", "6c", 0, 0, 0.1446], ["Ni", "3b", 0, 0, 0.5], ["Ni", "6c", 0, 0, 0.3337], ["Ni", "18h", 0.1653, 0.8347, 0.2485]], "relaxed_in": "r²SCAN", "starting_structure": "a calculated one from the Materials Project"}, "values": {"magnetic_order_without_4f_moments": "ferromagnetic", "kind_of_order_is_decided_in_this_method": true, "net_moment_without_4f_moments_μB_per_formula_unit": 3.24, "magnetisation_without_4f_moments_T": 0.24, "site_moments_without_4f_moments_μB": {"Nd": -0.05, "Ni1": 0.32, "Ni2": 0.41, "Ni3": 0.45}, "spin_polarisation_at_fermi_level_percent_without_4f_moments": -51, "list_of_orders": [{"order": "parallel spins", "energy_meV_per_magnetic_atom": 0}, {"order": "spins opposed in all of the Ni3–Ni3 pairs at 3.98 Å (0.3 μB on only 7/9 of the Ni)", "energy_meV_per_magnetic_atom": 13.9}, {"order": "spins opposed in half of the Ni2–Ni3 pairs at 2.43 Å and all of the Ni3–Ni3 pairs at 3.98 Å (0.2 μB on only 8/9 of the Ni)", "energy_meV_per_magnetic_atom": 18.4}]}, "ground_state": {"method": "r²SCAN", "program": "our DFT code", "energy_above_hull_meV_per_atom": 2}, "notes_on_the_results": {"notes": ["By their coarse meshes of k-points, the list's energies can be several meV off.", "The polarisation is averaged over about 0.1 eV, and is negative since it favours the minority spin.", "DFT often gives a metal weak moments, outside its 4f shells, that the real one lacks, so this one's may not be real.", "This is the lowest state found from 14 collinear starts. The list's distances and energies, per Ni, are from rougher runs with fewer k-points, on the structure relaxed from parallel spins. With the two compared states relaxed and with the full k-points, the best other state lies 13.2 meV per Ni higher. The list leaves out the state without moments, which lies at +19.6."]}}